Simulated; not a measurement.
{"formula": "BaIn2Sn2", "space_group": "I4/mmm", "property": "relaxed structure and formation energy", "method": {"name": "r²SCAN", "program": "dft", "known_error": "On alloys and other crystals with few anions or none in our tests, it missed measured formation enthalpies by 0.05 eV per atom and volumes by 1.5% on average. Its competing phases and elements may have used any of our builds. Put on one zero, their energies agreed within 0.13 meV per atom in nine of ten, but about one magnetic run in fifty ended in another state."}, "notes": ["A learned potential took the relaxation's first steps, and DFT finished it. No distortion of lower symmetry was looked for, except any that an order of spins or orbitals brings, so the crystal may be unstable against one.", "The values with spin–orbit coupling rest on a further run, with no atom moved. All the others leave it out.", "The hull is built from a list of measured and predicted phases of these elements, in the same method. Most of those were relaxed by a learned potential and then loosely by DFT, which in a few left the potential's cell as it was.", "The states at the Fermi level are averaged over about 0.1 eV.", "A label such as In1 counts that element's sites, in the structure's order.", "The formation energy is relative to bcc Ba, tetragonal In and grey Sn.", "r²SCAN puts grey tin, the reference for Sn, about 0.1 eV per atom too far below white tin, the metal (against the real difference in Mehl et al., arXiv:2010.07168). So a metal's formation energy can be about 0.1 eV too high for each Sn atom, as our fit to measured intermetallics also finds, with a wide scatter. That changes its energy above the hull only where elemental Sn is a competing phase."], "structure": {"cell": {"a": 5.102, "c": 24.508}, "sites": [["Ba", "4e", 0, 0, 0.1221], ["In", "4c", 0, 0.5, 0], ["In", "4e", 0, 0, 0.313], ["Sn", "4d", 0, 0.5, 0.25], ["Sn", "4e", 0, 0, 0.4284]], "relaxed_in": "r²SCAN", "before_relaxation": {"source": "a calculated one from the Alexandria database", "space_group": "I4/mmm", "cell": {"a": 5.149, "c": 24.692}, "sites": [["Ba", "4e", 0, 0, 0.1222], ["In", "4c", 0, 0.5, 0], ["In", "4e", 0, 0, 0.3132], ["Sn", "4d", 0, 0.5, 0.25], ["Sn", "4e", 0, 0, 0.4287]]}}, "values": {"formation_energy_eV_per_atom": -0.388, "energy_above_hull_meV_per_atom": 78, "cohesive_energy_eV_per_atom": 3.06, "band_gap_eV": 0.0, "states_at_fermi_level_per_eV_per_atom": 0.44, "unenhanced_sommerfeld_coefficient_mJ_per_K2_per_mol_of_atoms": 1.04, "density_g_per_cm3": 6.29, "volume_Å3_per_atom": 31.9, "magnetic_order": "none", "formation_energy_with_spin_orbit_eV_per_atom": -0.39, "band_gap_with_spin_orbit_eV": 0.0, "states_at_fermi_level_with_spin_orbit_per_eV_per_atom": 0.45, "dimensions_of_bonding": 3, "is_polar": false, "nearest_neighbours_Å": {"In–Sn": 2.83, "Ba–Sn": 3.81}, "neighbours": {"Ba": "8 Sn (4 at 3.81 and 4 at 4.04 Å) and 8 In (4 at 3.93 and 4 at 3.94 Å)", "In1": "4 Sn at 3.10 Å, 4 In at 3.61 Å and 4 Ba at 3.93 Å", "In2": "5 Sn (1 at 2.83 and 4 at 2.98 Å) and 4 Ba at 3.94 Å", "Sn1": "4 In at 2.98 Å, 4 Sn at 3.61 Å and 4 Ba at 4.04 Å [distorted cuboctahedron]", "Sn2": "5 In (1 at 2.83 and 4 at 3.10 Å), 1 Sn at 3.51 Å and 4 Ba at 3.81 Å"}, "lowest_mixture_of_other_formulas": [{"formula": "BaIn4", "space_group": "I4/mmm", "share_of_atoms": 0.5, "formation_energy_eV_per_atom": -0.513, "structure_is_from": "the Materials Project"}, {"formula": "BaSn2", "space_group": "P-3m1", "share_of_atoms": 0.3, "formation_energy_eV_per_atom": -0.696, "structure_is_from": "the Materials Project"}, {"formula": "Sn", "share_of_atoms": 0.2}], "energy_above_that_mixture_meV_per_atom": 78}, "notes_on_the_results": {"notes": ["Another structure of this formula, one from OQMD in space group I4/mmm too but with its atoms arranged differently, lies 61 meV per atom below the crystal. That structure has a formation energy of −0.448 eV per atom and 31.5 Å³ per atom, and is listed with 5 atoms in its primitive cell. On its own mesh of k-points, that structure's gap is zero in r²SCAN.", "No moments survive from a start with parallel spins."]}, "run_times": {"relaxation_and_ground_state": ["The learned potential PET-MAD, first guess at the structure, which DFT may not use (10 atoms): 12 s on 4 vCPUs (Intel Xeon).", "r²SCAN single point, 4 runs (10 atoms): from 9 s (100 k-points, light settings) to 27 s (288 k-points) on 4 vCPUs (Intel Xeon), summing to 71 s.", "r²SCAN relaxation, 2 runs (10 atoms): 10 s (288 k-points, 4 steps) and 11 s (128 k-points, 5 steps) on 16 vCPUs (Intel Xeon).", "r²SCAN single point with band energies (10 atoms, 144 k-points, bands at 92 k-points): 10 s on 16 vCPUs (Intel Xeon).", "r²SCAN single point with density of states (10 atoms, 64 k-points, 512-point k-mesh for the density of states): 26 s on 4 vCPUs (Intel Xeon).", "r²SCAN+SOC single point with density of states (10 atoms, 64 k-points, 512-point k-mesh for the density of states): 47 s on 16 vCPUs (Intel Xeon).", "Together these used 28 vCPU-minutes."]}}